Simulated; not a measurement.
{"formula": "C20H12FeN8Pd", "space_group": "P-1", "property": "effective masses", "method": {"name": "r²SCAN+rVV10 without spin–orbit coupling or phonons, as the bare bands' conductivity masses, averaged over each edge's carriers at 300 K", "program": "The DFT code and BoltzTraP2 26.3.1"}, "notes": ["A carrier's mass is the harmonic mean over directions.", "The distance to the next band is the least at one k-point, among the states within 0.1 eV of the edge.", "A density-of-states mass gives the effective density of states at 300 K, and can lie under the conductivity mass where a band isn't parabolic.", "Values are capped at 50 mₑ. A heavier mass is only rough, and the interpolation's noise can make it far too light.", "Coordinates of k are in the reciprocal axes of the conventional cell.", "The remaining notes are on the crystal's structure and ground state.", "The gap in r²SCAN+rVV10 is typically 20 to 30% too narrow, by our tests."], "caution": "Some of these results are doubtful; see the notes after them.", "values": {"electron_mass_mₑ": 30, "electron_masses_by_direction_mₑ": {"at 6° from b": 14, "at 19° from c": 46, "at 8° from the normal to the bc plane": "over 50"}, "electron_mass_within_layers_mₑ": 25, "electron_density_of_states_mass_mₑ": 16, "effective_density_of_conduction_states_at_300_K_per_cm3": 1.6e+21, "conduction_bottom_at": "zone-boundary point k = (0, 0, 0.5)", "distance_to_the_next_conduction_band_eV": 0.31, "hole_mass_mₑ": 4.0, "hole_masses_by_direction_mₑ": {"at 14° from b": 2.4, "at 14° from a": 3.1, "normal to the ab plane": "over 50"}, "hole_mass_within_layers_mₑ": 2.7, "hole_density_of_states_mass_mₑ": 5.0, "effective_density_of_valence_states_at_300_K_per_cm3": 2.8e+20, "valence_top_at": "zone-boundary point k = (0.5, −0.5, 0)", "distance_to_the_next_valence_band_eV": 0.0}, "structure": {"cell": {"a": 7.04, "b": 7.081, "c": 9.925, "alpha": 72.32, "beta": 74.01, "gamma": 89.84}, "sites": [["Fe", "1a", 0, 0, 0], ["Pd", "1e", 0.5, 0.5, 0], ["C", "2i", 0.0746, 0.6148, 0.7114], ["C", "2i", 0.0611, 0.2381, 0.4896], ["C", "2i", 0.086, 0.3198, 0.3375], ["C", "2i", 0.1284, 0.7802, 0.4085], ["C", "2i", 0.1398, 0.8604, 0.258], ["C", "2i", 0.2171, 0.172, 0.5513], ["C", "2i", 0.2635, 0.6322, 0.6097], ["C", "2i", 0.2926, 0.7155, 0.4601], ["C", "2i", 0.3072, 0.7011, 0.9725], ["C", "2i", 0.3213, 0.3073, 0.9737], ["N", "2i", 0.0172, 0.0917, 0.7893], ["N", "2i", 0.1892, 0.8155, 0.9712], ["N", "2i", 0.1995, 0.1064, 0.6927], ["N", "2i", 0.2049, 0.1936, 0.9716], ["H", "2i", 0.0568, 0.5495, 0.8285], ["H", "2i", 0.232, 0.3323, 0.2598], ["H", "2i", 0.2808, 0.8824, 0.1738], ["H", "2i", 0.3655, 0.1752, 0.4794], ["H", "2i", 0.3865, 0.5778, 0.6524], ["H", "2i", 0.4381, 0.7327, 0.3809]], "relaxed_in": "r²SCAN+rVV10", "starting_structure": "a measured one from the Crystallography Open Database"}, "ground_state": {"method": "r²SCAN+rVV10", "program": "dft", "energy_above_hull_meV_per_atom": 264, "magnetic_order": "none"}, "notes_on_the_results": {"notes": ["Electrons, whose edge lies at the zone-boundary point k = (0, 0, 0.5): 14.2 mₑ at 6° from b, 45.7 at 19° from c and 160 at 8° from the normal to the bc plane, with a harmonic mean of 30.4. Within the layers the mass runs from 14.2 mₑ at 5° from b to 120 at 5° from a, with a harmonic mean of 25.4, or 22.1 with the heavier counted as 50. Their density-of-states mass, with all bands and valleys, is 16.3 mₑ. At the edge's own wavevector, the next band lies 0.43 eV higher. Among the states within 0.1 eV of the edge, that vertical distance falls to about 0.31 eV.", "Holes, whose edge lies at the zone-boundary point k = (0.5, −0.5, 0): 2.35 mₑ at 14° from b, 3.12 at 14° from a and 74 normal to the ab plane, with a harmonic mean of 3.95. Within the layers the mass runs from 2.35 mₑ at 14° from b to 3.12 at 14° from a, with a harmonic mean of 2.68. Their density-of-states mass, with all bands and valleys, is 4.98 mₑ. At the edge's own wavevector, the next band lies 0.11 eV lower. Among the states within 0.1 eV of the edge, that vertical distance falls to zero.", "HSE06 puts the valence top at zone-boundary point k = (0, 0, 0.5), so the holes' masses may differ from these.", "The gap of these bands, 1.67 eV, is well under HSE06's with spin–orbit coupling, 2.87, but HSE06 can overstate the gaps of such compounds, so either may be the nearer."], "on_the_method": {"known_error": "We have no test on bands as narrow as its electrons' and holes', whose masses depend strongly on the functional, and whose real carriers often hop as small polarons."}}, "run_times": {"this_property": ["r²SCAN+rVV10 single point with band energies, 6 runs (42 atoms, 30 k-points): from 7 s (bands at 1 k-point) to 46 s (bands at 320 k-points) on 16 vCPUs (AMD EPYC), summing to 2.6 min.", "BoltzTraP2, band interpolation and Boltzmann transport (42 atoms, 5 bands, 328 irreducible k-points): 4 s on 4 vCPUs (Intel Xeon).", "Together these used 42 vCPU-minutes."]}}